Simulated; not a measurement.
{"formula": "CaFe5O7", "space_group": "Cmcm", "property": "surface energy and band edges", "of": {"face": "(1 1 0)", "termination": "half a plane of O, with half a plane of Fe at 0.29 Å, half a plane of O at 0.57 Å and 2 O at 0.79 Å beneath it as cut"}, "method": {"name": "r²SCAN+U (U = 2.5 eV on Fe) on a slab", "program": "dft", "known_error": "Magnets with a gap are untested, and on ten faces of other crystals ionisation energies were on average 0.8 eV too low in r²SCAN and 0.4 eV off in HSE06, and up to 1.7 and 1.1 too low. No slab in those tests had a U."}, "notes": ["Those differ slightly, which adds to the error of any difference between the runs, and can by itself fail a check.", "The slab was started in the crystal's magnetic order, and no other was tried at the face.", "The band edges are the crystal's own, and leave out the face's states in the gap.", "The moments are sizes, for each element's outermost atoms, however deep those lie. Each is within a sphere whose radius is about 0.4 of its atom's shortest bond, so a change in that bond at the face changes the value by that alone.", "The cut isn't flat, but goes round some atoms.", "The slab is bare and stoichiometric. A learned potential (PET-OMat) chose its cut and starting positions, from which r²SCAN+U relaxed it, with its middle held. A reconstruction may have been missed.", "The remaining notes are on the crystal's structure and ground state.", "In our tests on oxides, the gap in r²SCAN with a U missed measured ones by 0.5 eV on average, and was about as often too wide as too narrow.", "r²SCAN+U can choose the wrong magnetic order, or give one to a crystal that really has none."], "caution": "Some of these results are doubtful; see the notes after them.", "structure": {"cell": {"a": 3.066, "b": 9.988, "c": 18.232}, "sites": [["Ca", "4c", 0, 0.2266, 0.25], ["Fe", "4a", 0, 0, 0], ["Fe", "8f", 0, 0.2677, 0.5756], ["Fe", "8f", 0, 0.4743, 0.1561], ["O", "4c", 0, 0.5584, 0.25], ["O", "8f", 0, 0.0977, 0.0983], ["O", "8f", 0, 0.1723, 0.6654], ["O", "8f", 0, 0.3519, 0.0319]], "relaxed_in": "r²SCAN+U (U = 2.5 eV on Fe)", "starting_structure": "a calculated one from the Materials Project", "slab": {"atoms": 156, "thickness_A": 17.6, "surface_cell": {"a": 5.22, "b": 18.23, "gamma": 90.0}}}, "values": {"surface_energy_J_per_m2": 1.25, "ionisation_energy_eV": 4.38, "electron_affinity_eV": 3.19, "gap_at_face_eV": 1.07, "filled_surface_states_above_valence_top_eV": 0.12, "tensile_surface_stress_averaged_over_directions_N_per_m": 0.0, "outer_atoms_move_out_from_slab_middle_A": {"O": -0.47}, "moment_within_spheres_of_topmost_atoms_μB": {"Fe": 3.21}, "their_moment_within_spheres_in_the_crystal_μB": {"Fe": 3.41}}, "ground_state": {"method": "r²SCAN+U", "program": "dft", "energy_above_hull_meV_per_atom": 25, "magnetic_order": "antiferromagnetic"}, "notes_on_the_results": {"notes": ["A calculation of the band edges in HSE06 failed.", "The cut breaks 21.0 Fe–O (2.08 to 2.24 Å) and 6.3 Ca–O (2.27 to 2.40 Å) bonds per nm², besides 2.1 Ca–O (3.05 Å) contacts, for the two new faces together.", "In the slab's middle, the orbitals that have a U started from the crystal's own filling. Near its faces they went on from a thinner slab's, which had started from that too. The free atoms were slightly shaken. Some or all of the outer Fe ions ended in another filling than the crystal's. The outer ions' other fillings weren't searched, and one may lie lower.", "The remaining notes are on the crystal's structure and ground state.", "Another structure of this formula, one from the Materials Project in space group P2_1/m, lies 17 meV per atom below the crystal.", "The lowest calculated mixture of competing phases rests on the fitted energy of Fe, with which that metal's compounds are usually off by 0.1 eV for each of its atoms, and seldom by over 0.3. Alloys and other metal-rich compounds of Fe are left out in r²SCAN+U, and one of them might lower the mixture.", "In its magnetic order, a distortion shifts atoms by up to 0.01 Å, which is averaged out in the structure that is given."]}, "run_times": {"this_property": ["The learned potential PET-OMat, first guess at the structure, which DFT may not use (52 atoms): 9 s on 4 vCPUs (AMD EPYC).", "The learned potential PET-OMat, screening and relaxations of candidate slabs, 5 runs: from 9 s (at most 96 atoms) to 7.2 min (at most 196 atoms, 7 faces) on 16 vCPUs, summing to 12 min.", "r²SCAN+U relaxation in a fixed cell, 8 runs (spin-polarised): from 1.9 min (52 atoms, 12 k-points, cell with vacuum, 6 steps) to 23 min (156 atoms, 4 k-points, cell with vacuum, 10 steps) on 16 vCPUs (AMD EPYC), summing to 62 min.", "r²SCAN+U relaxation in a fixed cell (260 atoms, 3 k-points, spin-polarised, cell with vacuum, 6 steps): 13 min on 32 vCPUs (AMD EPYC).", "r²SCAN+U single point, 13 runs (spin-polarised): from 25 s (52 atoms, 6 k-points, cell with vacuum) to 16 min (260 atoms, 6 k-points, cell with vacuum) on 16 vCPUs (AMD EPYC), summing to 54 min.", "r²SCAN+U single point with band energies (260 atoms, 6 k-points, bands at 11 k-points, spin-polarised, cell with vacuum): 18 min on 32 vCPUs (AMD EPYC).", "r²SCAN+U single point with band energies, 3 runs (spin-polarised): from 14 s (52 atoms, 12 k-points, bands at 1 k-point) to 16 min (156 atoms, 8 k-points, bands at 14 k-points, cell with vacuum) on 16 vCPUs (AMD EPYC), summing to 25 min.", "HSE06 single point with band energies (52 atoms, 12 k-points, bands at 2 k-points, spin-polarised): 94 s on 32 vCPUs (AMD EPYC).", "PBEsol+U single point, 2 runs (52 atoms, 9 k-points, spin-polarised): 23 to 34 s each on 4 vCPUs (AMD EPYC).", "PBEsol+U search for the lowest filling of the orbitals (52 atoms, 9 k-points, spin-polarised, light settings): 84 s on 16 vCPUs (AMD EPYC).", "HSE06 single point with band energies (52 atoms, 12 k-points, bands at 2 k-points, spin-polarised): 13 min on 32 vCPUs (AMD EPYC).", "HSE06 single point, with its SCF unconverged, 3 runs (spin-polarised, cell with vacuum): from 47 min (104 atoms, 3 k-points) to 2.9 h (156 atoms, 2 k-points) on 32 vCPUs (Intel Xeon), summing to 4.5 h.", "HSE06 single point, with its SCF unconverged (52 atoms, 6 k-points, spin-polarised, cell with vacuum): 12 min on 16 vCPUs (AMD EPYC).", "HSE06 single point (156 atoms, 2 k-points, spin-polarised, cell with vacuum): 17 h on 32 vCPUs (Intel Xeon).", "HSE06 single point (52 atoms, 6 k-points, spin-polarised, cell with vacuum): 1.9 h on 16 vCPUs (AMD EPYC).", "r²SCAN+U relaxation in a fixed cell, with its SCF unconverged, 2 runs (52 atoms, 12 k-points, spin-polarised, cell with vacuum): 18 to 25 min each on 16 vCPUs (AMD EPYC).", "r²SCAN+U relaxation in a fixed cell, with its SCF unconverged (52 atoms, 12 k-points, spin-polarised, cell with vacuum): 2.3 h on 32 vCPUs (AMD EPYC).", "Together these used 866 vCPU-hours.", "These runs were for 4 cuts of its faces together."]}}